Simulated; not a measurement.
{"formula": "Cr2P", "space_group": "Pnma", "property": "band gap", "method": {"name": "HSE06, without phonons or spin–orbit coupling", "program": "dft", "known_error": "In our tests HSE06 closed several narrow gaps, of up to 0.3 eV, and an optical one of 0.75 eV. A zero can also be false where the real crystal has a lower symmetry."}, "notes": ["The run keeps the crystal's symmetry, so it could miss a gap that needs orbitals or charges to order.", "The remaining notes are on the crystal's structure and ground state.", "r²SCAN puts the magnetic metals Cr, Fe and Co too low in energy beside many of their compounds, so one that has been made can seem unstable, most of all where that element is among its competing phases.", "A non-collinear magnetic order, of which none was calculated, may be lower.", "r²SCAN can give a metal moments that are too large, or that the real one lacks, and can choose the wrong order.", "r²SCAN's large moments on Cr made several metals' volumes over 5% too large in our tests."], "caution": "Some of these results are doubtful; see the notes after them.", "structure": {"cell": {"a": 6.04, "b": 3.586, "c": 7.085}, "sites": [["Cr", "4c", 0.0309, 0.25, 0.1652], ["Cr", "4c", 0.1403, 0.25, 0.5526], ["P", "4c", 0.2574, 0.25, 0.8606]], "relaxed_in": "r²SCAN", "starting_structure": "a calculated one from the Open Quantum Materials Database"}, "values": {"band_gap_eV": 0.0}, "ground_state": {"method": "r²SCAN", "program": "dft", "energy_above_hull_meV_per_atom": 22, "band_gap_eV": 0.0, "magnetic_order": "antiferromagnetic"}, "notes_on_the_results": {"notes": ["The moments change markedly in HSE06: one on Cr is 2.51 μB, against 1.69 μB in r²SCAN.", "In a metal a hybrid usually overstates the moments of d electrons, so the larger moment needn't be the right one.", "The remaining notes are on the crystal's structure and ground state.", "The crystal lies 22 meV per atom above another structure of this formula, one from the Materials Project in space group P-62m.", "In its magnetic order, a distortion strains the crystal by up to 1.3% and shifts atoms by up to 0.06 Å, which is averaged out in the structure that is given."]}, "run_times": {"this_property": ["HSE06 single point with band energies (24 atoms, 48 k-points, bands at 14 k-points, spin-polarised): 2.3 min on 16 vCPUs (Intel Xeon).", "HSE06 single point (24 atoms, 48 k-points, spin-polarised): 93 s on 16 vCPUs (Intel Xeon).", "Together these used 62 vCPU-minutes."]}}